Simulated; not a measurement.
{"formula": "CsNiF3", "space_group": "P6_3/mmc", "property": "magnetic ground state among collinear orders", "method": {"name": "r²SCAN+U (U = 2.4 eV on Ni)", "program": "dft", "known_error": "On oxides and halides with a U in our tests, it told rightly whether a magnet has a net moment or is an antiferromagnet in 158 of 184, missed measured ordered moments by 0.3 μB on average, and gave an order to 10 of 11 that really have none. Its competing phases and elements may have used any of our builds. Put on one zero, their energies agreed within 0.13 meV per atom in nine of ten, but about one magnetic run in fifty ended in another state."}, "notes": ["The moments are spins alone, and a site's is that within a sphere whose radius is about 0.4 of its atom's shortest bond.", "A label such as Ni1 counts that element's sites, in the structure's order.", "In our tests on five chlorides and bromides, the gap in r²SCAN with a U was up to 1.5 eV too narrow. We have tested no fluoride, whose gap may be several eV too narrow."], "caution": "Some of these results are doubtful; see the notes after them.", "structure": {"cell": {"a": 6.046, "c": 14.532}, "sites": [["Cs", "2b", 0, 0, 0.25], ["Cs", "4f", "1/3", "2/3", 0.0951], ["Ni", "2a", 0, 0, 0], ["Ni", "4f", "1/3", "2/3", 0.6539], ["F", "6h", 0.5257, 0.0514, 0.25], ["F", "12k", 0.166, 0.332, 0.5785]], "relaxed_in": "r²SCAN+U (U = 2.4 eV on Ni)", "starting_structure": "a calculated one from the Materials Project"}, "values": {"magnetic_order": "ferrimagnetic", "kind_of_order_is_decided_in_this_method": true, "net_moment_μB_per_formula_unit": 0.67, "magnetisation_T": 0.1, "site_moments_μB": {"Ni1": -1.76, "Ni2": 1.75, "F1": 0.07}, "list_of_orders": [{"order": "the ground state's order (spins opposed in none of the Ni2–Ni2 pairs at 2.79 Å, all of the Ni1–Ni2 pairs at 4.15 Å and all at 6.12 Å)", "energy_meV_per_magnetic_atom": -35}, {"order": "spins opposed in all of the Ni2–Ni2 pairs at 2.79 Å, all of the Ni1–Ni2 pairs at 4.15 Å and none at 6.12 Å", "energy_meV_per_magnetic_atom": -33}, {"order": "spins opposed in half of the Ni2–Ni2 pairs at 2.79 Å, 3/4 of the Ni1–Ni2 pairs at 4.15 Å and 1/4 at 6.12 Å", "energy_meV_per_magnetic_atom": -25}, {"order": "parallel spins", "energy_meV_per_magnetic_atom": 0}]}, "measured": ["The measured magnetic order is ferrimagnetic, at low temperature (Longo and Kafalas, Journal of Applied Physics, 1969).", "A real order can be non-collinear, or repeat over a longer distance than any of the few arrangements that are calculated.", "Measured on CsNiF3 (phase not stated): saturation moment per atom 0.12 μB (4.2 K, not the form ordering near 2.7 K)."], "ground_state": {"method": "r²SCAN+U", "program": "dft", "energy_above_hull_meV_per_atom": 15}, "notes_on_the_results": {"notes": ["By their coarse meshes of k-points, the list's energies can be several meV off.", "The crystal lies 15 meV per atom above another structure of this formula, one from the Materials Project in space group R-3m.", "Spins are parallel out to 2.79 Å, and opposed in all of the Ni1–Ni2 pairs at 4.15 Å and in none of the Ni2–Ni2 pairs at 5.67 Å. The pairs that F bridges at over 140° are Ni–F–Ni at 4.15 Å (179°), all opposed.", "This is the lowest state found from 19 collinear starts. The list's distances and energies, per Ni, are from rougher runs with fewer k-points, on the structure relaxed from parallel spins. With the full k-points, and relaxed only where that promised a gain, this state lies 35 meV per Ni below parallel spins. Relaxing this order promised next to no gain, so its structure is the one to which the parallel start relaxed. The list leaves out further states, from −25 up."]}}